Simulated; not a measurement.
{"formula": "Ta6W5Ga", "space_group": "Immm", "property": "Bader charges", "method": {"name": "r²SCAN, with Bader's analysis of the density", "program": "our DFT code", "known_error": "In our tests on over 100 crystals, our DFT code's and VASP's mean charges of an element differed by 0.01 e in the median, and by about 0.3 e at most, in perchlorates, where our DFT code's match a calculation with all the electrons."}, "notes": ["Sites are numbered by element in the order of the structure's list, and are given only where an element's atoms differ by 0.05 e or more.", "A Bader charge is not an oxidation state: in a salt it's usually smaller, and in an alloy it also counts how the atoms share the space.", "Our own script averages the atoms' charges, and gives any maximum of the density on a bond between two like atoms of a non-metal or metalloid to those atoms.", "Electrons between the atoms, as in an electride, count as an atom's unless the density has a maximum there.", "The values leave out spin–orbit coupling."], "structure": {"cell": {"a": 4.548, "b": 6.451, "c": 13.719}, "sites": [["Ta", "4g", 0, 0.2438, 0], ["Ta", "8l", 0, 0.2524, 0.3324], ["W", "2b", 0, 0.5, 0.5], ["W", "4i", 0, 0, 0.1679], ["W", "4j", 0.5, 0, 0.3385], ["Ga", "2c", 0.5, 0.5, 0]], "relaxed_in": "r²SCAN", "starting_structure": "a calculated one from the Alexandria database"}, "values": {"mean_charges_e": {"Ta": 0.72, "W": -0.75, "Ga": -0.54}, "charges_of_unlike_sites_e": {"W1": -0.86, "W2": -0.65, "W3": -0.8}, "mean_basin_volumes_Å3": {"Ta": 14.9, "W": 19.1, "Ga": 15.9}}, "ground_state": {"method": "r²SCAN", "program": "our DFT code", "energy_above_hull_meV_per_atom": 57, "magnetic_order": "none"}, "run_times": {"this_property": ["Our DFT code, r²SCAN single point with Bader charges (12 atoms, 480 k-points): 23 s on 16 vCPUs (AMD EPYC)."]}}